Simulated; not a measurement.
{"formula": "Ca2Mg3Ga", "space_group": "Cm", "property": "optical response and colour of a metal", "method": {"name": "r²SCAN", "program": "dft", "known_error": "In our tests on 21 metals, its reflectance near 633 nm missed the measured one by 4 percentage points in the median, but by 19 to 28 in copper, TiN and AuAl₂, and in an earlier test by 38 in VN."}, "notes": ["The spectrum is that of independent particles, without local fields or spin–orbit coupling. The free electrons' damping isn't calculated, but taken as 0.1 eV. The transitions between bands are smeared by 0.1 eV, and their lifetimes, which would smooth peaks and dips, are left out.", "A reflectance is a flat surface's at normal incidence, and the colour is that of its mirror reflection in daylight. They and ε are means over polarisations. The film is free-standing and has that mean ε, and the sunlight is AM1.5G. The sphere is far smaller than the wavelength, and a value for a range is a mean over photon energy. The dip is the lowest clear local minimum from 390 to 750 nm, and its place is only rough.", "The lowest plasmon is taken as the first energy at which ε₁ rises through zero with an ε₂ under 2, or under 5 if that zero is sharp. The strongest peak of energy loss can lie far higher. Over 8 eV ε₁ often grazes zero, so the plasmon can be many eV wide, and another zero could have counted. Its energy hasn't been tested against measurement."], "values": {"unscreened_plasma_energy_of_free_electrons_eV": 3.72, "least_unscreened_plasma_energy_over_polarisations_eV": 2.83, "polarisation_of_plasmon_and_onset": "in the direction in which the crystal conducts best", "lowest_plasmon_eV": 10.77, "interband_onset_eV": null, "reflectance_percent": {"450 nm": 68, "550 nm": 65, "633 nm": 71, "650 nm": 72}, "permittivity_at_633_nm": {"ε1": -13, "ε2": 12}, "dip_in_reflectance": {"wavelength_nm": 520, "reflectance_percent": 62}, "interband_ε2": {"0.5 eV": 61, "0.75 eV": 78, "1 eV": 58, "1.25 eV": 34, "1.5 eV": 24, "2 eV": 11, "3 eV": 5.4, "5 eV": 3.3}, "plasmonic_quality_−ε1/ε2_at_633_nm": 1.1, "colour_CIELAB": {"L*": 86, "a*": 5, "b*": 0, "C*": 5}, "sunlight_absorbed_by_an_opaque_piece_percent": 28, "daylight_through_a_10_nm_film_percent": 36, "width_of_hyperbolic_range_eV": 0.0, "absorption_of_a_small_sphere_in_water_um2_per_um3": {"400 to 700 nm": 23, "700 to 1350 nm": 3.6}, "mean_interband_ε2_from_800_to_2500_nm": 53}, "structure": {"cell": {"a": 11.252, "b": 4.773, "c": 7.751, "beta": 128.89}, "sites": [["Ca", "2a", 0, 0, 0], ["Ca", "2a", 0.1211, 0, 0.6242], ["Mg", "2a", 0.3733, 0, 0.1953], ["Mg", "2a", 0.4189, 0, 0.6288], ["Mg", "2a", 0.7268, 0, 0.3773], ["Ga", "2a", 0.7157, 0, 0.001]], "relaxed_in": "r²SCAN", "starting_structure": "a guess, made by putting other elements into another crystal's structure, and relaxing or resizing it with learned potentials"}, "ground_state": {"method": "r²SCAN", "program": "dft", "energy_above_hull_meV_per_atom": 77, "magnetic_order": "none"}, "notes_on_the_results": {"notes": ["The free electrons' plasma energy is 3.72 eV (4.1 along b, 4.1 at 64° from a and 2.8 at 25° from c). The plasmon is given for light polarised in the direction in which the crystal conducts best. That polarisation's ε₁ first rises through zero at 0.53 eV, but with an ε₂ of 62 that is too damped to count as a plasmon. The lowest zero that is sharp, or has little loss, is the plasmon at 10.77 eV.", "Up to 8 eV, the mean ε₂ of the transitions between bands has a local peak of 86 at 0.7 eV. For light polarised in the direction in which the crystal conducts best, the ε₂ of the transitions between bands is already over 1 at 0.3 eV, the lowest energy that is looked at, so no onset is given. A clear window, in which it stays under 1 just above the plasmon, is looked for only where the plasmon lies under 5 eV.", "At 633 nm, by axis, ε is −18 + 12i perpendicular to the bc plane, −12 + 12i along c and −8.9 + 12i along b. Depending on the polarisation, the reflectance runs from 64 to 78%, a contrast of 14 points.", "The absorption of a small sphere of it in water has no strong, clear peak between 0.5 and 5 eV, but rises to 143 μm² per μm³ by 5 eV. The sphere's plasmon needs ε₁ near −3.5 and a small ε₂.", "From 0.37 eV to 0.97 eV, ε₁ is negative for one polarisation and positive for another. But to count as hyperbolic it has to be larger in size than ε₂ in both, and no such range is 0.05 eV wide. Within that stretch it comes nearest at 0.46 eV, where ε is −22 + 60i along b and 22 + 57i at 3° from c."]}, "run_times": {"this_property": ["r²SCAN single point with independent-particle optics (6 atoms, 384 k-points, 96-point k-mesh for the optics, 88 bands, k·p interpolation between the k-points): 1.9 min on 4 vCPUs (Intel Xeon)."]}}